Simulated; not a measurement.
{"formula": "Ba5Ag2N2", "space_group": "C2/m", "property": "optical response and colour of a metal", "method": {"name": "r²SCAN+rVV10", "program": "dft", "known_error": "In our tests on 21 metals, its reflectance near 633 nm missed the measured one by 4 percentage points in the median, but by 19 to 28 in copper, TiN and AuAl₂, and in an earlier test by 38 in VN."}, "notes": ["The spectrum is that of independent particles, without local fields or spin–orbit coupling. The free electrons' damping isn't calculated, but taken as 0.1 eV. The transitions between bands are smeared by 0.1 eV, and their lifetimes, which would smooth peaks and dips, are left out.", "A reflectance is a flat surface's at normal incidence, and the colour is that of its mirror reflection in daylight. They and ε are means over polarisations. The film is free-standing and has that mean ε, and the sunlight is AM1.5G. The sphere is far smaller than the wavelength, and a value for a range is a mean over photon energy.", "r²SCAN+rVV10 puts the filled d bands of Ag too high, so any transitions from them begin too low, in a true metal by some tenths of an eV.", "The lowest plasmon is taken as the first energy at which ε₁ rises through zero with an ε₂ under 2, or under 5 if that zero is sharp. The strongest peak of energy loss can lie far higher. Over 8 eV ε₁ often grazes zero, so the plasmon can be many eV wide, and another zero could have counted. Its energy hasn't been tested against measurement."], "values": {"unscreened_plasma_energy_of_free_electrons_eV": 1.58, "least_unscreened_plasma_energy_over_polarisations_eV": 1.38, "polarisation_of_plasmon_and_onset": "in the direction in which the crystal conducts best", "lowest_plasmon_eV": 8.18, "interband_onset_eV": null, "reflectance_percent": {"450 nm": 35, "550 nm": 36, "633 nm": 37, "650 nm": 37}, "permittivity_at_633_nm": {"ε1": 1.9, "ε2": 9.7}, "interband_ε2": {"0.5 eV": 21, "0.75 eV": 17, "1 eV": 9.2, "1.25 eV": 8.0, "1.5 eV": 11, "2 eV": 9.7, "3 eV": 5.5, "5 eV": 2.5}, "colour_CIELAB": {"L*": 67, "a*": 1, "b*": 2, "C*": 2}, "sunlight_absorbed_by_an_opaque_piece_percent": 61, "daylight_through_a_10_nm_film_percent": 46, "width_of_hyperbolic_range_eV": 0.0, "absorption_of_a_small_sphere_in_water_um2_per_um3": {"400 to 700 nm": 27, "700 to 1350 nm": 9.7}, "mean_interband_ε2_from_800_to_2500_nm": 13}, "structure": {"cell": {"a": 16.941, "b": 4.797, "c": 7.732, "beta": 95.14}, "sites": [["Ba", "2a", 0, 0, 0], ["Ba", "4i", 0.1265, 0, 0.6025], ["Ba", "4i", 0.3212, 0, 0.9323], ["Ag", "4i", 0.4804, 0, 0.668], ["N", "4i", 0.159, 0, 0.9127]], "relaxed_in": "r²SCAN+rVV10", "starting_structure": "a calculated one from the Alexandria database"}, "ground_state": {"method": "r²SCAN+rVV10", "program": "dft", "energy_above_hull_meV_per_atom": 84, "magnetic_order": "none"}, "notes_on_the_results": {"notes": ["The free electrons' plasma energy is 1.58 eV (1.9 nearly perpendicular to the ab plane, 1.5 along b and 1.4 at 7° from a). The plasmon is given for light polarised in the direction in which the crystal conducts best. That polarisation's ε₁ first rises through zero at 0.44 eV, but with an ε₂ of 9.8 that is too damped to count as a plasmon. The lowest zero that is sharp, or has little loss, is the plasmon at 8.18 eV.", "Up to 8 eV, the mean ε₂ of the transitions between bands has local peaks of 12 at 1.6 eV and 3.6 at 5.8 eV. For light polarised in the direction in which the crystal conducts best, the ε₂ of the transitions between bands is already over 1 at 0.3 eV, the lowest energy that is looked at, so no onset is given. A clear window, in which it stays under 1 just above the plasmon, is looked for only where the plasmon lies under 5 eV.", "At 633 nm, by axis, ε is 1.1 + 14i at 16° from c, 1.7 + 6.7i along b and 2.9 + 8.9i at 11° from a. Depending on the polarisation, the reflectance runs from 31 to 46%, a contrast of 15 points.", "Between 0.5 and 5 eV, a small sphere of it in water absorbs with its most prominent peak at 3.44 eV, where its cross-section for each volume is 63 μm² per μm³ and ε is −2.0 + 3.4i for the polarisation that absorbs most. The sphere's plasmon needs ε₁ near −3.5 and a small ε₂.", "From 2.23 eV to 4.49 eV, ε₁ is negative for one polarisation and positive for another, and that is the widest of several such stretches. But to count as hyperbolic it has to be larger in size than ε₂ in both, and no such range is 0.05 eV wide. Within that stretch it comes nearest at 4.20 eV, where ε is −1.5 + 3.6i at 29° from a and 1.3 + 2.7i along b."]}, "run_times": {"this_property": ["r²SCAN+rVV10 single point with independent-particle optics (9 atoms, 200 k-points, 100-point k-mesh for the optics, 158 bands, k·p interpolation between the k-points): 43 s on 16 vCPUs (AMD EPYC)."]}}